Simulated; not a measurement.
{"formula": "MgTe2", "space_group": "Pa-3", "property": "point defect", "of": {"defect": "I on Te's site"}, "method": {"name": "HSE06 supercell at one k-point, with the atoms held where r²SCAN+rVV10 left them after a search in PBEsol, and corrected for its size", "program": "VASP 6.6.1, with our DFT code for the band gap and the permittivities, and pydefect 0.10.1 for the correction", "known_error": "Twenty donors' levels were 0.13 eV from measured ones on average, but the eight deeper than 0.1 eV were 0.3 off and the worst 1.2."}, "notes": ["Charges from +1 to −1 were calculated, in a supercell of 48 atoms whose images lie 12.2 Å apart. There, at one mean-value k-point, away from Γ, VASP relaxed nine defect structures with PBEsol, and then, with r²SCAN+rVV10, the best at each charge that the defect held. A relaxation stops, often at its first step in the second functional, once it is predicted to gain under 4 meV more in the first or 8 meV in the second, and that gain is counted. One that runs out of steps may have up to 50 meV left. The size correction (after Kumagai and Oba) uses a static permittivity of 12.5.", "Only the nearest neighbours are listed, so longer bonds may be left out.", "The remaining notes are on the crystal's structure and ground state.", "The gap in r²SCAN+rVV10 is typically 20 to 30% too narrow, by our tests."], "values": {"host_band_gap_eV": 1.82, "stable_charges": [1, 0, -1], "transition_levels": [{"charges": "+1/0", "above_valence_band_eV": 0.51, "below_conduction_band_eV": 1.31}, {"charges": "0/-1", "above_valence_band_eV": 1.09, "below_conduction_band_eV": 0.73}]}, "structure": {"cell": {"a": 7.044}, "sites": [["Mg", "4a", 0, 0, 0], ["Te", "8c", 0.3868, 0.3868, 0.3868]], "relaxed_in": "r²SCAN+rVV10", "starting_structure": "a measured one from the Crystallography Open Database"}, "ground_state": {"method": "r²SCAN+rVV10", "program": "our DFT code", "energy_above_hull_meV_per_atom": 0, "magnetic_order": "none"}, "notes_on_the_results": {"notes": ["VASP then ran HSE06 on three of the defect's structures and on the perfect cell, with the atoms held. Those are the states that were stable in r²SCAN or might become so, and the hybrid hasn't tested any other charge. The valence-band top is the perfect cell's highest level, moved by r²SCAN's step from its k-point to the true top, and the gap of 1.8 eV is HSE06's by our DFT code. These values leave out spin–orbit coupling, which narrows the ground state's gap by 0.07 eV.", "As the Fermi level rises through the gap, the defect's charge goes from +1 to 0, then −1. (+1/0) lies 0.51 eV above the valence-band top and 1.31 eV below the conduction-band bottom. (0/−1) lies 1.09 eV above the valence-band top and 0.73 eV below the conduction-band bottom.", "Counting from the valence-band top, the study from r²SCAN+rVV10's energies, in the same gap, has (+1/0) at 0.48 eV; (0/−1) at 1.16 eV.", "At a charge of +1, it has 1 Te at 2.85 Å and 3 Mg at 3.11 to 3.14 Å, where Te had 1 Te at 2.76 Å and 3 Mg at 2.95 Å. At a charge of 0, with one unpaired electron and 63% of the atoms' spin on one Te, it has 3 Mg at 2.99 Å and 1 Te at 3.26 Å, where Te had 1 Te at 2.76 Å and 3 Mg at 2.95 Å. At a charge of −1, it has 3 Mg at 2.91 Å and 1 Te at 3.55 Å, where Te had 1 Te at 2.76 Å and 3 Mg at 2.95 Å, and lies 0.4 Å off the site."]}, "run_times": {"this_property": ["Our DFT code, r²SCAN single point, 2 runs (12 atoms): 5 s (32 k-points) and 13 s (108 k-points) on 4 vCPUs.", "Our DFT code, r²SCAN single point with band energies, 3 runs (12 atoms): from 7 s (32 k-points, bands at 9 k-points) to 11 s (32 k-points, bands at 33 k-points) on 4 vCPUs, summing to 26 s.", "Our DFT code, HSE06 single point with band energies (12 atoms, 54 k-points, bands at 1 k-point): 61 s on 16 vCPUs (AMD EPYC).", "Our DFT code, r²SCAN DFPT Γ-point phonons, permittivity and Born charges with their ground state (12 atoms, 5×5×5 k-mesh, further k-points of its own for the field's response): 54 s on 16 vCPUs (AMD EPYC).", "pydefect, finite-size charge corrections, 10 runs: 2 to 3 s each on 4 vCPUs (AMD EPYC), summing to 25 s.", "Its runs, timed or not, include those on the perfect crystal, and the semilocal search for the defect's structures."]}}